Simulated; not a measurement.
{"formula": "NpB6", "space_group": "Pm-3m", "property": "Mössbauer parameters", "of": {"nucleus": "237Np"}, "method": {"name": "r²SCAN", "program": "dft", "known_error": "In our tests its isomer shifts missed 6 measured ones by 6 mm/s on average, of a range of 92."}, "notes": ["The parameters are for atoms at rest. They are calculated with harder PAW data than usual. Velocities are for the γ ray of 59.54 keV. The coupling is eQVzz, for the ground level's tabulated quadrupole moment Q of +3886 mb (Stone, IAEA, INDC(NDS)-0833, 2021).", "The isomer shift is against NpAl₂, from the density at the nucleus by a straight line that is fitted to the measured shifts of 6 sites. So few sites, of which only one is in a metal, make the known error itself unsure. The one of Np(VI) was missed by 16 mm/s when it was left out of the fit. We haven't compared this nucleus's calculated couplings with measured ones.", "Spin–orbit coupling is left out, which can move the gradients at and beside Np. In our tests it moved some heavy elements' by next to nothing, and Bi's in Bi₂Se₃ by over half.", "The gradients are those of the magnetic state, whose order, uneven filling of the orbitals or slight distortion can give a site a gradient or an asymmetry that the structure's symmetry forbids.", "The line was fitted to shifts from −57 to +35 mm/s, so one outside that range may be further off.", "The remaining notes are on the crystal's structure and ground state.", "A partly filled 5f shell has several states in r²SCAN, and a calculation can end in one that is up to 0.1 eV per atom above the lowest, with another gap and another ranking of the magnetic orders. In our tests, r²SCAN's volumes for metals with moments on uranium, plutonium or americium ran from 6% too small to 15% too large.", "The ground state's moments on neptunium are the spins alone, without the orbital moments that spin–orbit coupling brings. The real moments on neptunium, and their order, may be quite different, and in many such metals they vanish.", "DFT can miss strong correlation in the 5f bands of neptunium, so the real states at the Fermi level may be quite different.", "r²SCAN can give a metal moments that are too large, or that the real one lacks, and can choose the wrong order."], "caution": "The crystal's structure or ground state is in some doubt; see the notes after the results.", "structure": {"cell": {"a": 4.104}, "sites": [["Np", "1a", 0, 0, 0], ["B", "6f", 0.1987, 0.5, 0.5]], "relaxed_in": "r²SCAN", "starting_structure": "a calculated one from the Materials Project"}, "values": {"sites": {"Np": {"isomer_shift_mm_per_s": 37, "quadrupole_coupling_mm_per_s": null}}}, "ground_state": {"method": "r²SCAN", "program": "dft", "energy_above_hull_meV_per_atom": 0, "magnetic_order": "antiferromagnetic", "kind_of_order_is_decided_in_this_method": false}, "notes_on_the_results": {"notes": ["At Np the calculation gives a quadrupole coupling eQVzz of +4.98 mm/s, from Vzz = +2.54 along ⟨100⟩ and η = 0, with Vzz in 10²¹ V/m².", "No quadrupole coupling is given as a value, since the f shell may be partly filled, and this calculation can't be relied on for which of its orbitals are filled.", "No hyperfine field is given, since at Np it usually comes mostly from the 5f electrons' orbital moment, which needs spin–orbit coupling.", "The structure's symmetry would allow no gradient at Np, but the magnetic order, or a distortion too slight to be shown, breaks that symmetry.", "The remaining notes are on the crystal's structure and ground state.", "Its orders lie further apart than couplings of spins could put them, mostly by their fillings of the 5f orbitals, so the order is in doubt."]}, "run_times": {"this_property": ["r²SCAN single point with electric field gradients, 2 runs (14 atoms, spin-polarised, 800 eV cutoff): 13 s (648 k-points) and 26 s (1,352 k-points) on 16 vCPUs (AMD EPYC)."]}}